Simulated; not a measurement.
{"formula": "Sr3NiRu2O9", "space_group": "P-3m1", "property": "orbital make-up of the electronic states", "method": {"name": "r²SCAN+U (U = 2.4 eV on Ni), with Löwdin's projections of the states", "program": "our DFT code", "known_error": "In our tests on eleven compounds of Cr to Ni, VASP's U, which acts on other orbitals than our DFT code's, gave the d states 1 to 9 points more of the valence edge, in one made the lowest empty state another band's, and moved the d states' centre up by up to 0.4 eV and the anion's p down by up to 0.6 in the five where those were compared, while another choice of orbitals often changes a share by 10 to 60% of itself."}, "notes": ["Our DFT code projects the states on free atoms' orbitals, made orthogonal by Löwdin's method, and our own script averages over energy, so counts and shares are approximate.", "A shell's centre is the mean energy of the middle 80% of its filled states, over all its element's atoms, and its marks are the means around their 10% and 90% points. Its count includes its share of the bonds, so a formally empty shell has one too.", "What a shell has below the lowest energy that is counted, as in the 2s bands of N, O and F, is left out, so its count can be short.", "Energies are from the valence-band top, and states are counted down to −12 eV. A shell may have gaps between its marks, so its centre is a mean and needn't be a level. Weight in a distant band can pull a mark far out, and the centre too.", "The U lowers the filled states of the shell that it acts on and raises the empty ones, so these figures depend on its size.", "The shares of the highest filled and the lowest empty state are means over any states that are degenerate with them. Those within 0.3 eV can differ, since a flatter band nearby can outweigh that state.", "The rest of the states lies in shells that aren't named, such as most elements' outer s, or in no orbital, as between the atoms. Most metals' empty p shells aren't projected on, so their neighbours' counts and shares take in part of that weight.", "The empty d shell of Sr is projected on for the shares, and not for the counts.", "The d shell of Sr is wide enough to take in part of the neighbours' states, so its weight in the filled states can be too high.", "The remaining notes are on the crystal's structure and ground state.", "r²SCAN+U can choose the wrong magnetic order, or give one to a crystal that really has none."], "caution": "The crystal's structure or ground state is in some doubt; see the notes after the results.", "structure": {"cell": {"a": 5.55, "c": 6.813}, "sites": [["Sr", "1a", 0, 0, 0], ["Sr", "2d", "1/3", "2/3", 0.3403], ["Ni", "1b", 0, 0, 0.5], ["Ru", "2d", "1/3", "2/3", 0.8294], ["O", "3e", 0.5, 0, 0], ["O", "6i", 0.1706, 0.8294, 0.6723]], "relaxed_in": "r²SCAN+U (U = 2.4 eV on Ni)", "starting_structure": "a calculated one from the Alexandria database"}, "values": {"filled_shells": {"Ni 3d": {"electrons_per_atom": 8.1, "centre_eV": -3.38, "lower_mark_eV": -5.9, "upper_mark_eV": -1.2}, "Ru 4d": {"electrons_per_atom": 5.6, "centre_eV": -4.52, "lower_mark_eV": -6.8, "upper_mark_eV": -0.4}, "O 2p": {"electrons_per_atom": 5.1, "centre_eV": -3.09, "lower_mark_eV": -6.1, "upper_mark_eV": -0.9}}, "shares_within_0.3_eV_of_the_valence_band_top_percent": {"O 2p": 57, "Ru 4d": 37, "Sr 4d": 3, "Ni 3d": 1, "the rest": 2}, "shares_within_0.3_eV_of_the_conduction_band_bottom_percent": {"Ru 4d": 60, "O 2p": 31, "Sr 4d": 4, "Ni 3d": 1, "the rest": 3}, "shares_of_the_highest_filled_state_percent": {"O 2p": 59, "Ru 4d": 37, "Sr 4d": 2, "the rest": 2}, "shares_of_the_lowest_empty_state_percent": {"Ru 4d": 63, "O 2p": 23, "Sr 4d": 8, "Ni 3d": 3, "the rest": 3}}, "ground_state": {"method": "r²SCAN+U", "program": "our DFT code", "energy_above_hull_meV_per_atom": 0, "magnetic_order": "antiferromagnetic"}, "notes_on_the_results": {"notes": ["The remaining notes are on the crystal's structure and ground state.", "The crystal has moments on Ru, which has no U, and in our tests on such compounds the gap in r²SCAN+U was typically a third of HSE06's.", "The ground state leaves out spin–orbit coupling, which is strong on Ru, and can change or remove the moments, and with them the order and any gap."]}, "run_times": {"this_property": ["Our DFT code, r²SCAN+U single point with density of states, 2 runs (30 atoms, 75 k-points, 576-point k-mesh for the density of states, spin-polarised): 42 to 47 s each on 16 vCPUs (AMD EPYC).", "Of these, the runs added for the analysis of the shells (methods run: r²SCAN+U) used 13 vCPU-minutes.", "Of these, the runs added for the analysis of the band edges (methods run: r²SCAN+U) used 11 vCPU-minutes.", "A calculation may also rest on runs that weren't added for it."]}}